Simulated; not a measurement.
{"formula": "Y3Rh2PtIn3", "space_group": "P-62m", "property": "optical response and colour of a metal", "method": {"name": "r²SCAN", "program": "dft", "known_error": "In our tests on 21 metals, its reflectance near 633 nm missed the measured one by 4 percentage points in the median, but by 19 to 28 in copper, TiN and AuAl₂, and in an earlier test by 38 in VN."}, "notes": ["The spectrum is that of independent particles, without local fields or spin–orbit coupling. The free electrons' damping isn't calculated, but taken as 0.1 eV. The transitions between bands are smeared by 0.1 eV, and their lifetimes, which would smooth peaks and dips, are left out.", "A reflectance is a flat surface's at normal incidence, and the colour is that of its mirror reflection in daylight. They and ε are means over polarisations. The film is free-standing and has that mean ε, and the sunlight is AM1.5G. The sphere is far smaller than the wavelength, and a value for a range is a mean over photon energy. The dip is the lowest clear local minimum from 390 to 750 nm, and its place is only rough.", "The lowest plasmon is taken as the first energy at which ε₁ rises through zero with an ε₂ under 2, or under 5 if that zero is sharp. The strongest peak of energy loss can lie far higher. Over 8 eV ε₁ often grazes zero, so the plasmon can be many eV wide, and another zero could have counted. Its energy hasn't been tested against measurement."], "values": {"unscreened_plasma_energy_of_free_electrons_eV": 3.64, "least_unscreened_plasma_energy_over_polarisations_eV": 2.84, "polarisation_of_plasmon_and_onset": "along c", "lowest_plasmon_eV": 11.83, "interband_onset_eV": null, "reflectance_percent": {"450 nm": 53, "550 nm": 47, "633 nm": 42, "650 nm": 44}, "permittivity_at_633_nm": {"ε1": 1.6, "ε2": 12}, "dip_in_reflectance": {"wavelength_nm": 620, "reflectance_percent": 42}, "interband_ε2": {"0.5 eV": 61, "0.75 eV": 54, "1 eV": 35, "1.25 eV": 29, "1.5 eV": 20, "2 eV": 12, "3 eV": 13, "5 eV": 6.9}, "colour_CIELAB": {"L*": 74, "a*": -4, "b*": -6, "C*": 7}, "sunlight_absorbed_by_an_opaque_piece_percent": 41, "daylight_through_a_10_nm_film_percent": 28, "width_of_hyperbolic_range_eV": 0.0, "absorption_of_a_small_sphere_in_water_um2_per_um3": {"400 to 700 nm": 17, "700 to 1350 nm": 6.3}, "mean_interband_ε2_from_800_to_2500_nm": 39}, "structure": {"cell": {"a": 7.513, "c": 3.932}, "sites": [["Y", "3f", 0.4067, 0, 0], ["Rh", "2d", "1/3", "2/3", 0.5], ["Pt", "1a", 0, 0, 0], ["In", "3g", 0.7397, 0, 0.5]], "relaxed_in": "r²SCAN", "starting_structure": "a calculated one from the Open Quantum Materials Database"}, "ground_state": {"method": "r²SCAN", "program": "dft", "energy_above_hull_meV_per_atom": 28, "magnetic_order": "none"}, "notes_on_the_results": {"notes": ["The free electrons' plasma energy is 3.64 eV (2.8 across c and 4.9 along c). The plasmon is given for light polarised along c, where the crystal conducts best. That polarisation's ε₁ first rises through zero at 1.85 eV, but with an ε₂ of 15 that is too damped to count as a plasmon. The lowest zero that is sharp, or has little loss, is the plasmon at 11.83 eV.", "Up to 8 eV, the mean ε₂ of the transitions between bands has a local peak of 19 at 2.4 eV. For light polarised along c, the ε₂ of the transitions between bands is already over 1 at 0.3 eV, the lowest energy that is looked at, so no onset is given. A clear window, in which it stays under 1 just above the plasmon, is looked for only where the plasmon lies under 5 eV.", "At 633 nm, depending on the polarisation, it reflects 39% across c and 48% along c, a contrast of 8 points by the unrounded values.", "Between 0.5 and 5 eV, a small sphere of it in water absorbs with its most prominent peak at 1.86 eV, where its cross-section for each volume is 17 μm² per μm³ and ε is −1.9 + 9.8i for the polarisation that absorbs most. By 5 eV that cross-section has risen further, to 75. The sphere's plasmon needs ε₁ near −3.5 and a small ε₂.", "From 2.28 eV to 2.54 eV, ε₁ is negative for one polarisation and positive for another, and that is the widest of several such stretches. But to count as hyperbolic it has to be larger in size than ε₂ in both, and no such range is 0.05 eV wide. Within that stretch it comes nearest at 2.41 eV, where ε is 4.5 + 19i across c and −4.2 + 18i along c."]}, "run_times": {"this_property": ["r²SCAN single point with independent-particle optics (9 atoms, 396 k-points, 149 bands, k·p interpolation between the k-points): 2.4 min on 4 vCPUs (AMD EPYC)."]}}